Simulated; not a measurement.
{"formula": "Pd9AuAl2", "space_group": "P4/mmm", "property": "electric field gradients and quadrupole couplings", "method": {"name": "r²SCAN", "program": "our DFT code", "known_error": "These runs use's own PAW data, which differ from the ground state's."}, "notes": ["The gradients are for atoms at rest. Vzz is the tensor's principal value of largest size. A coupling is the size of eQVzz/h, for the isotope's tabulated quadrupole moment Q (Stone, IAEA, INDC(NDS)-0833, 2021). A site's number counts its element's sites in the structure's order.", "Spin–orbit coupling is left out, which can move the gradients at and beside Au. In our tests it moved some heavy elements' by next to nothing, and Bi's in Bi₂Se₃ by over half."], "caution": "Some of these results are doubtful; see the notes after them.", "structure": {"cell": {"a": 3.939, "c": 11.48}, "sites": [["Pd", "1a", 0, 0, 0], ["Pd", "2e", 0, 0.5, 0.5], ["Pd", "2g", 0, 0, 0.3374], ["Pd", "4i", 0, 0.5, 0.1759], ["Au", "1c", 0.5, 0.5, 0], ["Al", "2h", 0.5, 0.5, 0.3354]], "relaxed_in": "r²SCAN", "starting_structure": "a calculated one from the Alexandria database"}, "values": {"sites": {"Pd1": {"Vzz_1e21_V_per_m2": 3.35, "asymmetry": 0.0, "isotope": "105Pd", "quadrupole_coupling_size_MHz": 53.5, "highest_NQR_line_MHz": 16.1}, "Pd2": {"Vzz_1e21_V_per_m2": -5.93, "asymmetry": 0.45, "isotope": "105Pd", "quadrupole_coupling_size_MHz": 94.7, "highest_NQR_line_MHz": 27.4}, "Pd3": {"Vzz_1e21_V_per_m2": -3.03, "asymmetry": 0.0, "isotope": "105Pd", "quadrupole_coupling_size_MHz": 48.4, "highest_NQR_line_MHz": 14.5}, "Pd4": {"Vzz_1e21_V_per_m2": 1.55, "asymmetry": 0.98, "isotope": "105Pd", "quadrupole_coupling_size_MHz": 24.7, "highest_NQR_line_MHz": 6.55}, "Au": {"Vzz_1e21_V_per_m2": 3.61, "asymmetry": 0.0, "Vzz_axis": "along c", "isotope": "197Au", "quadrupole_coupling_size_MHz": 47.7, "highest_NQR_line_MHz": 23.9}, "Al": {"Vzz_1e21_V_per_m2": -0.24, "asymmetry": 0.0, "isotope": "27Al", "quadrupole_coupling_size_MHz": 0.839, "highest_NQR_line_MHz": 0.252}}}, "ground_state": {"method": "r²SCAN", "program": "our DFT code", "energy_above_hull_meV_per_atom": 35, "magnetic_order": "none"}, "notes_on_the_results": {"notes": ["At Au, a coarser mesh of k-points changes the gradient by 9%.", "By Löwdin's projections in our DFT code, Au's d orbitals hold 9.68 electrons, and dxy + dx²−y² − (dxz + dyz)/2 − dz² is +0.01, with z along the axis of Vzz. These counts move charge from anions to cations, so they compare only between sites with like neighbours, and to about 0.03 electron. A positive imbalance makes Vzz more positive, but uneven p orbitals, which aren't counted, often outweigh it.", "The gradient at Pd1, Pd2, Pd3 and Pd4 is what is left of large parts that cancel. In our repeats of gradients over 0.3 × 10²¹ V/m² that passed our other checks, our DFT code's and VASP's sizes differed by over a quarter at 3 of 36 sites of Pd.", "The gradient at Au is less sure than the known error says. Those of linear gold(I) were 11 to 38% too small, and those of square-planar gold(III) up to 1.9 mm/s off, most of all where the measured one is near zero.", "At Pd1, Pd2, Pd3, Pd4 and Al, a coarser mesh of k-points may change the gradient by up to a quarter, or by 0.04 × 10²¹ V/m² where it is small.", "Where the asymmetry is near 1, Vzz's sign and axis say little."]}, "run_times": {"this_property": ["Our DFT code, r²SCAN single point with electric field gradients (12 atoms, 1,024 k-points): 86 s on 4 vCPUs (Intel Xeon).", "Our DFT code, r²SCAN single point with electric field gradients on a coarser k-mesh as a check (12 atoms, 486 k-points): 22 s on 4 vCPUs (Intel Xeon).", "Our DFT code, r²SCAN single point (12 atoms, 486 k-points): 27 s on 4 vCPUs (AMD EPYC).", "Together these used 9.0 vCPU-minutes."]}}